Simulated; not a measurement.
{"formula": "Cs3NdTm2Se6", "space_group": "C2/m", "property": "effective masses", "method": {"name": "r²SCAN+rVV10 without spin–orbit coupling or phonons, as the bare bands' conductivity masses, averaged over each edge's carriers at 300 K", "program": "Our DFT code and BoltzTraP2 26.3.1", "known_error": "We have no test with 4f electrons in the core, and in our tests against HSE06 with spin–orbit coupling, r²SCAN's mean masses were 8% off for the electrons of 12 semiconductors and 13% off for the holes of nine, which were mostly too light."}, "notes": ["A carrier's mass is the harmonic mean over directions.", "The distance to the next band is the least at one k-point, among the states within 0.1 eV of the edge.", "Real 4f levels, which are left out, can lie within the gap, and then take the place of a band edge.", "Coordinates of k are in the reciprocal axes of the conventional cell.", "The remaining notes are on the crystal's structure and ground state.", "Nd and Tm are calculated as trivalent, with their 4f electrons held in the core, so those moments and levels are left out. Their PAW files are pslibrary's, regenerated with an added f projector that was set by agreement with VASP.", "Tm's empty 4f level may really lie below the conduction band, and narrow the gap.", "The gap in r²SCAN+rVV10 is usually too narrow, unless a real 4f level lies inside it."], "caution": "Some of these results are doubtful; see the notes after them.", "values": {"electron_mass_mₑ": 0.47, "electron_masses_by_direction_mₑ": {"along a": 0.43, "along b": 0.44, "normal to the ab plane": 0.57}, "electron_density_of_states_mass_mₑ": 1.2, "effective_density_of_conduction_states_at_300_K_per_cm3": 3.2e+19, "conduction_bottom_at": "zone-boundary point k = (0.5, 0.5, −0.5)", "distance_to_the_next_conduction_band_eV": 0.5, "hole_mass_mₑ": 0.78, "hole_masses_by_direction_mₑ": {"along a": 0.56, "along b": 0.56, "normal to the ab plane": 4.0}, "hole_density_of_states_mass_mₑ": 1.5, "effective_density_of_valence_states_at_300_K_per_cm3": 4.4e+19, "valence_top_at": "Γ", "distance_to_the_next_valence_band_eV": 0.0}, "structure": {"cell": {"a": 7.303, "b": 12.648, "c": 8.664, "beta": 106.33}, "sites": [["Cs", "2a", 0, 0, 0], ["Cs", "4g", 0, 0.3364, 0], ["Nd", "2d", 0, 0.5, 0.5], ["Tm", "4h", 0, 0.1669, 0.5], ["Se", "4i", 0.2168, 0, 0.6858], ["Se", "8j", 0.235, 0.3274, 0.6872]], "relaxed_in": "r²SCAN+rVV10", "starting_structure": "a calculated one from the Alexandria database"}, "ground_state": {"method": "r²SCAN+rVV10", "program": "our DFT code", "energy_above_hull_meV_per_atom": 6, "magnetic_order_without_4f_moments": "none"}, "notes_on_the_results": {"notes": ["Two bands meet at the valence top, to within 5 meV.", "HSE06 puts the conduction bottom at zone-boundary point k = (0, 1, 0), so the electrons' masses may differ from these.", "A check of the slopes at some points suggests that the interpolation makes the holes about 11% too heavy."]}, "run_times": {"this_property": ["Our DFT code, r²SCAN+rVV10 single point with band energies, 6 runs (12 atoms, 24 k-points): from 9 s (bands at 55 k-points) to 86 s (bands at 320 k-points) on 16 vCPUs (Intel Xeon), summing to 4.9 min.", "BoltzTraP2, band interpolation and Boltzmann transport (12 atoms, 6 bands, 612 irreducible k-points): 42 s on 4 vCPUs (AMD EPYC).", "Together these used 82 vCPU-minutes."]}}